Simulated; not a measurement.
{"formula": "Sr2ScRh4As3", "space_group": "P-4m2", "property": "plasma frequency and Fermi velocity", "method": {"name": "r²SCAN", "program": "The DFT code and BoltzTraP2 26.3.1", "known_error": "In our tests on 28 metals, its plasma frequencies missed the measured ones by 13% in the median and were mostly too high, most of all in the magnets Fe and FeSn, at 1.7 and 2.6 times the measured."}, "notes": ["BoltzTraP2 interpolated the bands from 115 irreducible k-points. The sums over the Fermi surface are at 300 K, without spin–orbit coupling. The plasma frequency is Drude's, unscreened. All electrons are taken to have one mean free path λ, which isn't calculated. Correlations that make electrons heavier are left out."], "values": {"plasma_frequency_eV": 2.72, "rms_fermi_velocity_1e5_m_per_s": 3.83, "resistivity_times_mean_free_path_1e-16_ohm_m2": 27.2, "lowest_plasma_frequency_eV": 2.64, "highest_plasma_frequency_eV": 2.87, "resistivity_times_mean_free_path_along_best_axis_1e-16_ohm_m2": 25.8, "resistivity_times_mean_free_path_along_worst_axis_1e-16_ohm_m2": 27.9}, "structure": {"cell": {"a": 4.164, "c": 10.932}, "sites": [["Sr", "2g", 0, 0.5, 0.2597], ["Sc", "1a", 0, 0, 0], ["Rh", "1c", 0.5, 0.5, 0.5], ["Rh", "1d", 0, 0, 0.5], ["Rh", "2g", 0, 0.5, 0.8547], ["As", "1b", 0.5, 0.5, 0], ["As", "2g", 0, 0.5, 0.6286]], "relaxed_in": "r²SCAN", "starting_structure": "a calculated one from the Alexandria database"}, "ground_state": {"method": "r²SCAN", "program": "dft", "energy_above_hull_meV_per_atom": 57, "magnetic_order": "none"}, "notes_on_the_results": {"notes": ["The plasma frequency is 2.64 eV in the ab plane and 2.87 along c, with a root mean square of 2.72. On their own k-mesh, these sums have 0.37 states per eV and atom at the Fermi level.", "The resistivity times λ is 27.9 × 10⁻¹⁶ Ω m² in the ab plane and 25.8 along c, with a harmonic mean of 27.2."]}, "run_times": {"this_property": ["r²SCAN single point with band energies (10 atoms, 256 k-points, bands at 50 k-points): 22 s on 4 vCPUs (AMD EPYC).", "r²SCAN single point with band energies, 2 runs (10 atoms, 256 k-points): 14 s (bands at 115 k-points) and 39 s (bands at 320 k-points) on 16 vCPUs (AMD EPYC).", "BoltzTraP2, band interpolation and Boltzmann transport, 2 runs (10 atoms, 7 bands): 2 s (50 irreducible k-points) and 2 s (115 irreducible k-points) on 4 vCPUs (AMD EPYC).", "Together these used 16 vCPU-minutes."]}}